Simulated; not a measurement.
{"formula": "NaOsO3", "space_group": "Pnma", "property": "relaxed structure and ground state", "method": {"name": "BLYP", "program": "dft", "in_general": "The crystal is relaxed with density functional theory in a plane-wave PAW code, using BLYP, a GGA functional, with spin. DFT starts from a learned potential's guess (PET-MAD or PET-OMat) where that lies near the starting structure, and from the starting structure too where the guess goes far. A few collinear magnetic orders are tried wherever a moment survives, and the relaxation keeps the starting symmetry unless such an order lowers it. All this is at 0 K, for perfectly ordered crystals, without zero-point energy, spin–orbit coupling, a Hubbard U or long-range dispersion forces.", "caveats": ["The ground state's runs didn't search the filling of the open d or f shell, so a state of lower energy, perhaps with a gap, may have been missed."]}, "structure": {"cell": {"a": 5.474, "b": 7.698, "c": 5.417}, "sites": [["Na", "4c", 0.0327, 0.25, 0.4917], ["Os", "4a", 0, 0, 0], ["O", "4c", 0.489, 0.25, 0.582], ["O", "8d", 0.2111, 0.5413, 0.7098]], "relaxed_in": "BLYP", "starting_structure": "a calculated one from the Materials Project", "before_relaxation": {"space_group": "Pnma", "cell": {"a": 5.4, "b": 7.564, "c": 5.301}, "sites": [["Na", "4c", 0.0426, 0.25, 0.4888], ["Os", "4a", 0, 0, 0], ["O", "4c", 0.4769, 0.25, 0.5874], ["O", "8d", 0.2069, 0.5451, 0.7044]]}}, "values": {"volume_Å3_per_atom": 11.41, "density_g_per_cm3": 7.6, "formation_energy_eV_per_atom": -1.389, "band_gap_eV": 0.09, "least_direct_gap_eV": 0.2, "magnetic_order": "antiferromagnetic", "net_spin_moment_μB_per_formula_unit": 0.0, "largest_atomic_spin_moment_μB": 0.76}, "notes_on_the_results": {"notes": ["Relaxed NaOsO₃: space group Pnma, 20 atoms in the primitive cell, 11.41 Å³ per atom, 7.60 g/cm³", "Neighbours: Na has 9 O at 2.32 to 3.02 Å [1 more O at 3.12 Å]. Os has 6 O (2 at 1.97 and 4 at 1.98 Å) [OsO₆ octahedron]. O1 has 2 Os at 1.98 Å (154° apart) and 3 Na (1 at 2.32, 1 at 2.54 and 1 at 3.02 Å). O2 has 2 Os at 1.97 and 1.98 Å (154° apart) and 3 Na (1 at 2.36, 1 at 2.62 and 1 at 2.72 Å). The shortest Na–Os distance is 3.20 Å, Na–Na 3.79 Å and Os–Os 3.85 Å.", "Formation energy: −1.389 eV per atom, from bcc Na (space group Im-3m), hcp Os (space group P6_3/mmc) and O₂ molecules.", "Magnetism: antiferromagnetic, with no net moment. Spins are opposed in all of the Os–Os pairs at 3.85 Å and in none at 5.42 Å. The spins form alternating (110) layers, 2.2 Å apart. The pairs that O bridges at over 140° are Os–O–Os at 3.85 Å (154°), all opposed. The moments within atomic spheres, whose radii are about 0.4 of each atom's shortest bond and so grow with it, are Os ±0.76 μB.", "This is the lowest state found from 19 collinear starts. On the structure relaxed from parallel spins, rougher runs with fewer k-points give the states these energies in meV per Os, by the share of Os–Os pairs that are opposed: this order (all at 3.85 Å and none at 5.41 Å), −56; 5/6 at 3.85 Å and none at 5.41 Å (0.6 μB on Os), −11.9; 2/3 at 3.85 Å and none at 5.41 Å (0.5 μB on Os), −11.1; 2/3 at 3.85 Å and all at 5.41 Å (0.4 μB on Os), −4.6; no moments, 0. With each relaxed and with the full k-points, this state lies 54 meV per Os below the state without moments. The list leaves out further states, from −1.7 up.", "Band gap (BLYP): 0.09 eV, indirect, from a point near k = (0.02, 0.28, 0.23) to a point near k = (0.26, 0.03, 0.26). The least direct gap is 0.20 eV, at a point near k = (0.26, 0.03, 0.26). Here k is in the reciprocal axes of the conventional cell."]}, "run_times": {"this_calculation": ["BLYP single point, 13 runs (20 atoms): from 5 s (90 k-points, light settings) to 18 s (392 k-points) on 4 vCPUs (AMD EPYC), summing to 2.2 min.", "BLYP single point, 13 runs (spin-polarised): from 8 s to 27 s (both of those: 40 atoms, 48 k-points, light settings) on 16 vCPUs, summing to 3.5 min.", "BLYP relaxation, 5 runs (20 atoms): from 7 s (200 k-points, 5 steps) to 26 s (200 k-points, spin-polarised, 7 steps) on 16 vCPUs (AMD EPYC), summing to 83 s.", "BLYP single point (20 atoms, 90 k-points, spin-polarised, light settings): 16 s on 16 vCPUs (Intel Xeon).", "BLYP single point with band energies, 4 runs (20 atoms, 200 k-points, spin-polarised): from 9 s (bands at 10 k-points) to 38 s (bands at 182 k-points) on 16 vCPUs, summing to 85 s.", "Together these used 1.9 vCPU-hours."]}}